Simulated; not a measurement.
{"material": "amorphous Nb₀.₈Ti₀.₂O₂.₄ on 4H-SiC", "family": "amorphous insulators on GaN and silicon carbide", "design": {"channel": "4H-SiC", "host": "Nb", "guest": "Ti", "share": 0.2, "nitrogen": 0}, "what": "one periodic stack of amorphous Nb₀.₈Ti₀.₂O₂.₄ and 4H-SiC(0001), with two interfaces", "formula": "Nb20Ti5C120H24O72Si120", "method": "Quenched from the melt with the learned potential PET-MAD, and partly relaxed in r²SCAN with the channel's inner planes held. The barriers use this stack's line-up, HSE06 edges for the channel, and dielectric-dependent PBE0 edges for the vibrating glass. The channel is two mirrored halves, whose backs are capped with hydrogen and face each other across a gap.", "check_against_measurements": {"summary": "Barriers for holes were compared with 18 photoemission values from three groups, mostly of simple oxides on GaN. A change of insulator within one group's values was 0.63 eV off, against 1.03 eV for predicting no change, but among the metal oxides alone it was hardly better than predicting no change. Barriers for electrons failed the same check (1.6 eV off, no better than no change), and oxynitrides, the interface's own dipole and the other properties are unchecked.", "properties": {"barrier for holes": {"bar": "missed, with an error in a change of 0.63 eV, where 0.5 was allowed and predicting no change gives 1.03", "least_change_taken_as_resolved": "0.65 eV"}}, "failed": {"barrier for electrons": "an error in a change of 1.63 eV, against a bar of 0.50 and 1.60 for predicting no change"}}, "known_limit": "Against 12 measured cases on GaN and SiC, ten of this method's conduction edges were within about 0.8 eV, as often high as low. MgO's was about 3 eV too low, and that of an oxide of Al and Ti 1.5 eV too high. So a change in the barrier for electrons between insulators was no better than predicting none.", "caveats": ["By our own rule, a cell is partly crystallised if its cations' strongest Bragg peak is over half a perfect crystal's. Glassy ones have 0.15 to 0.4 of it, and some lie between.", "The hybrid's gaps of these glasses can miss those of real films by about 2 eV either way. Silica's is 9.9 eV against a measured 8.9 (Afanas'ev and Stesmans, 2000), and MgO's barriers on GaN are 2.3 eV for holes and 0.1 for electrons, against a measured 1.2 and 2.8 (Supardan and colleagues, 2019)."], "quench_ps": 13.8, "partly_crystallised": false, "strongest_bragg_peak_of_the_cations": 0.276, "barriers_ev": {"electrons": 0.248, "holes": 1.909}, "r2scan_gap_at_one_k_point_ev": 1.613, "largest_force_left_ev_angstrom": 0.094, "structure_from_learned_potential": {"lattice_angstrom": [[9.228, 5.328, 0.0], [-9.228, 5.328, 0.0], [0.0, 0.0, 49.242]], "sites_fractional": [["Si", 0.9957, 0.4992, 0.5568], ["Si", 0.1702, 0.8382, 0.5584], ["Si", 0.0003, 0.0024, 0.5554], ["Si", 0.1658, 0.3309, 0.5566], ["Si", 0.3331, 0.6622, 0.5567], ["Si", 0.3337, 0.166, 0.5562], ["Si", 0.4948, 0.4969, 0.5573], ["Si", 0.6669, 0.8343, 0.5566], ["Si", 0.5035, 0.0016, 0.5568], ["Si", 0.6646, 0.3351, 0.5561], ["Si", 0.8338, 0.665, 0.5576], ["Si", 0.8344, 0.1692, 0.5555], ["C", 0.1665, 0.6679, 0.5454], ["C", 0.3362, 0.0006, 0.5442], ["C", 0.1678, 0.1669, 0.5433], ["C", 0.331, 0.4969, 0.5433], ["C", 0.4994, 0.8325, 0.5443], ["C", 0.4983, 0.3336, 0.5435], ["C", 0.6655, 0.6659, 0.5455], ["C", 0.8322, 0.0002, 0.5433], ["C", 0.6671, 0.1686, 0.5437], ["C", 0.8314, 0.5002, 0.5431], ["C", 0.0005, 0.8333, 0.5449], ["C", 0.0012, 0.3346, 0.544], ["Si", 0.1666, 0.6671, 0.5062], ["Si", 0.3339, 0.9999, 0.5057], ["Si", 0.1672, 0.1671, 0.5052], ["Si", 0.3328, 0.4991, 0.5053], ["Si", 0.4997, 0.8331, 0.5056], ["Si", 0.4996, 0.3335, 0.5054], ["Si", 0.6664, 0.6663, 0.5061], ["Si", 0.8329, 0.9998, 0.5051], ["Si", 0.6665, 0.1671, 0.5054], ["Si", 0.8329, 0.5001, 0.5053], ["Si", 0.0002, 0.8329, 0.5059], ["Si", 0.0004, 0.3338, 0.5055], ["C", 0.1667, 0.5, 0.4927], ["C", 0.3333, 0.8333, 0.4927], ["C", 0.1667, 1.0, 0.4927], ["C", 0.3333, 0.3333, 0.4927], ["C", 0.5, 0.6667, 0.4927], ["C", 0.5, 0.1667, 0.4927], ["C", 0.6667, 0.5, 0.4927], ["C", 0.8333, 0.8333, 0.4927], ["C", 0.6667, 1.0, 0.4927], ["C", 0.8333, 0.3333, 0.4927], ["C", 0.0, 0.6667, 0.4927], ["C", 0.0, 0.1667, 0.4927], ["Si", 0.1667, 0.5, 0.4543], ["Si", 0.3333, 0.8333, 0.4543], ["Si", 0.1667, 1.0, 0.4543], ["Si", 0.3333, 0.3333, 0.4543], ["Si", 0.5, 0.6667, 0.4543], ["Si", 0.5, 0.1667, 0.4543], ["Si", 0.6667, 0.5, 0.4543], ["Si", 0.8333, 0.8333, 0.4543], ["Si", 0.6667, 1.0, 0.4543], ["Si", 0.8333, 0.3333, 0.4543], ["Si", 0.0, 0.6667, 0.4543], ["Si", 0.0, 0.1667, 0.4543], ["C", 0.1667, 0.6667, 0.4414], ["C", 0.3333, 0.0, 0.4414], ["C", 0.1667, 0.1667, 0.4414], ["C", 0.3333, 0.5, 0.4414], ["C", 0.5, 0.8333, 0.4414], ["C", 0.5, 0.3333, 0.4414], ["C", 0.6667, 0.6667, 0.4414], ["C", 0.8333, 0.0, 0.4414], ["C", 0.6667, 0.1667, 0.4414], ["C", 0.8333, 0.5, 0.4414], ["C", 0.0, 0.8333, 0.4414], ["C", 0.0, 0.3333, 0.4414], ["Si", 0.1667, 0.6667, 0.4031], ["Si", 0.3333, 0.0, 0.4031], ["Si", 0.1667, 0.1667, 0.4031], ["Si", 0.3333, 0.5, 0.4031], ["Si", 0.5, 0.8333, 0.4031], ["Si", 0.5, 0.3333, 0.4031], ["Si", 0.6667, 0.6667, 0.4031], ["Si", 0.8333, 0.0, 0.4031], ["Si", 0.6667, 0.1667, 0.4031], ["Si", 0.8333, 0.5, 0.4031], ["Si", 0.0, 0.8333, 0.4031], ["Si", 0.0, 0.3333, 0.4031], ["C", 1.0, 0.5, 0.3904], ["C", 0.1667, 0.8333, 0.3904], ["C", 0.0, 0.0, 0.3904], ["C", 0.1667, 0.3333, 0.3904], ["C", 0.3333, 0.6667, 0.3904], ["C", 0.3333, 0.1667, 0.3904], ["C", 0.5, 0.5, 0.3904], ["C", 0.6667, 0.8333, 0.3904], ["C", 0.5, 1.0, 0.3904], ["C", 0.6667, 0.3333, 0.3904], ["C", 0.8333, 0.6667, 0.3904], ["C", 0.8333, 0.1667, 0.3904], ["Si", 1.0, 0.5, 0.352], ["Si", 0.1667, 0.8333, 0.352], ["Si", 0.0, 0.0, 0.352], ["Si", 0.1667, 0.3333, 0.352], ["Si", 0.3333, 0.6667, 0.352], ["Si", 0.3333, 0.1667, 0.352], ["Si", 0.5, 0.5, 0.352], ["Si", 0.6667, 0.8333, 0.352], ["Si", 0.5, 1.0, 0.352], ["Si", 0.6667, 0.3333, 0.352], ["Si", 0.8333, 0.6667, 0.352], ["Si", 0.8333, 0.1667, 0.352], ["C", 0.1667, 0.6667, 0.3392], ["C", 0.3333, 0.0, 0.3392], ["C", 0.1667, 0.1667, 0.3392], ["C", 0.3333, 0.5, 0.3392], ["C", 0.5, 0.8333, 0.3392], ["C", 0.5, 0.3333, 0.3392], ["C", 0.6667, 0.6667, 0.3392], ["C", 0.8333, 0.0, 0.3392], ["C", 0.6667, 0.1667, 0.3392], ["C", 0.8333, 0.5, 0.3392], ["C", 0.0, 0.8333, 0.3392], ["C", 0.0, 0.3333, 0.3392], ["H", 0.1667, 0.6667, 0.3175], ["H", 0.3333, 0.0, 0.3175], ["H", 0.1667, 0.1667, 0.3175], ["H", 0.3333, 0.5, 0.3175], ["H", 0.5, 0.8333, 0.3175], ["H", 0.5, 0.3333, 0.3175], ["H", 0.6667, 0.6667, 0.3175], ["H", 0.8333, 0.0, 0.3175], ["H", 0.6667, 0.1667, 0.3175], ["H", 0.8333, 0.5, 0.3175], ["H", 0.0, 0.8333, 0.3175], ["H", 0.0, 0.3333, 0.3175], ["Si", 0.0036, 0.503, 0.0008], ["Si", 0.1662, 0.8368, 0.0002], ["Si", 0.0016, 0.0018, 0.0016], ["Si", 0.1691, 0.3368, 0.0004], ["Si", 0.3333, 0.6685, 0.0011], ["Si", 0.3336, 0.1737, 0.0005], ["Si", 0.5027, 0.5044, 0.0001], ["Si", 0.6633, 0.8341, 0.0001], ["Si", 0.4935, 0.0002, 0.9993], ["Si", 0.6694, 0.3439, 0.999], ["Si", 0.8359, 0.6715, 0.0014], ["Si", 0.8358, 0.166, 0.9969], ["C", 0.1683, 0.671, 0.0132], ["C", 0.3314, 0.0046, 0.0127], ["C", 0.1669, 0.1704, 0.0134], ["C", 0.3357, 0.5028, 0.0132], ["C", 0.4987, 0.8369, 0.013], ["C", 0.5018, 0.3378, 0.0129], ["C", 0.6676, 0.6693, 0.013], ["C", 0.8321, 0.0009, 0.0121], ["C", 0.6672, 0.1699, 0.0095], ["C", 0.8368, 0.5042, 0.0129], ["C", 0.0013, 0.8352, 0.0138], ["C", 0.9994, 0.3328, 0.0121], ["Si", 0.167, 0.6676, 0.0513], ["Si", 0.333, 0.0008, 0.0511], ["Si", 0.1669, 0.1675, 0.0514], ["Si", 0.3339, 0.5004, 0.0513], ["Si", 0.4997, 0.8341, 0.0512], ["Si", 0.5004, 0.3341, 0.0511], ["Si", 0.6666, 0.667, 0.0513], ["Si", 0.8328, 0.0005, 0.0508], ["Si", 0.667, 0.1673, 0.0498], ["Si", 0.8338, 0.5005, 0.0512], ["Si", 0.0003, 0.8334, 0.0517], ["Si", 0.9994, 0.3325, 0.0507], ["C", 0.1667, 0.5, 0.0638], ["C", 0.3333, 0.8333, 0.0638], ["C", 0.1667, 1.0, 0.0638], ["C", 0.3333, 0.3333, 0.0638], ["C", 0.5, 0.6667, 0.0638], ["C", 0.5, 0.1667, 0.0638], ["C", 0.6667, 0.5, 0.0638], ["C", 0.8333, 0.8333, 0.0638], ["C", 0.6667, 1.0, 0.0638], ["C", 0.8333, 0.3333, 0.0638], ["C", 0.0, 0.6667, 0.0638], ["C", 0.0, 0.1667, 0.0638], ["Si", 0.1667, 0.5, 0.1023], ["Si", 0.3333, 0.8333, 0.1023], ["Si", 0.1667, 1.0, 0.1023], ["Si", 0.3333, 0.3333, 0.1023], ["Si", 0.5, 0.6667, 0.1023], ["Si", 0.5, 0.1667, 0.1023], ["Si", 0.6667, 0.5, 0.1023], ["Si", 0.8333, 0.8333, 0.1023], ["Si", 0.6667, 1.0, 0.1023], ["Si", 0.8333, 0.3333, 0.1023], ["Si", 0.0, 0.6667, 0.1023], ["Si", 0.0, 0.1667, 0.1023], ["C", 0.1667, 0.6667, 0.1151], ["C", 0.3333, 0.0, 0.1151], ["C", 0.1667, 0.1667, 0.1151], ["C", 0.3333, 0.5, 0.1151], ["C", 0.5, 0.8333, 0.1151], ["C", 0.5, 0.3333, 0.1151], ["C", 0.6667, 0.6667, 0.1151], ["C", 0.8333, 0.0, 0.1151], ["C", 0.6667, 0.1667, 0.1151], ["C", 0.8333, 0.5, 0.1151], ["C", 0.0, 0.8333, 0.1151], ["C", 0.0, 0.3333, 0.1151], ["Si", 0.1667, 0.6667, 0.1534], ["Si", 0.3333, 0.0, 0.1534], ["Si", 0.1667, 0.1667, 0.1534], ["Si", 0.3333, 0.5, 0.1534], ["Si", 0.5, 0.8333, 0.1534], ["Si", 0.5, 0.3333, 0.1534], ["Si", 0.6667, 0.6667, 0.1534], ["Si", 0.8333, 0.0, 0.1534], ["Si", 0.6667, 0.1667, 0.1534], ["Si", 0.8333, 0.5, 0.1534], ["Si", 0.0, 0.8333, 0.1534], ["Si", 0.0, 0.3333, 0.1534], ["C", 1.0, 0.5, 0.1661], ["C", 0.1667, 0.8333, 0.1661], ["C", 0.0, 0.0, 0.1661], ["C", 0.1667, 0.3333, 0.1661], ["C", 0.3333, 0.6667, 0.1661], ["C", 0.3333, 0.1667, 0.1661], ["C", 0.5, 0.5, 0.1661], ["C", 0.6667, 0.8333, 0.1661], ["C", 0.5, 1.0, 0.1661], ["C", 0.6667, 0.3333, 0.1661], ["C", 0.8333, 0.6667, 0.1661], ["C", 0.8333, 0.1667, 0.1661], ["Si", 1.0, 0.5, 0.2045], ["Si", 0.1667, 0.8333, 0.2045], ["Si", 0.0, 0.0, 0.2045], ["Si", 0.1667, 0.3333, 0.2045], ["Si", 0.3333, 0.6667, 0.2045], ["Si", 0.3333, 0.1667, 0.2045], ["Si", 0.5, 0.5, 0.2045], ["Si", 0.6667, 0.8333, 0.2045], ["Si", 0.5, 1.0, 0.2045], ["Si", 0.6667, 0.3333, 0.2045], ["Si", 0.8333, 0.6667, 0.2045], ["Si", 0.8333, 0.1667, 0.2045], ["C", 0.1667, 0.6667, 0.2173], ["C", 0.3333, 0.0, 0.2173], ["C", 0.1667, 0.1667, 0.2173], ["C", 0.3333, 0.5, 0.2173], ["C", 0.5, 0.8333, 0.2173], ["C", 0.5, 0.3333, 0.2173], ["C", 0.6667, 0.6667, 0.2173], ["C", 0.8333, 0.0, 0.2173], ["C", 0.6667, 0.1667, 0.2173], ["C", 0.8333, 0.5, 0.2173], ["C", 0.0, 0.8333, 0.2173], ["C", 0.0, 0.3333, 0.2173], ["H", 0.1667, 0.6667, 0.2391], ["H", 0.3333, 0.0, 0.2391], ["H", 0.1667, 0.1667, 0.2391], ["H", 0.3333, 0.5, 0.2391], ["H", 0.5, 0.8333, 0.2391], ["H", 0.5, 0.3333, 0.2391], ["H", 0.6667, 0.6667, 0.2391], ["H", 0.8333, 0.0, 0.2391], ["H", 0.6667, 0.1667, 0.2391], ["H", 0.8333, 0.5, 0.2391], ["H", 0.0, 0.8333, 0.2391], ["H", 0.0, 0.3333, 0.2391], ["Nb", 0.7017, 0.5304, 0.9385], ["O", 0.5942, 0.2618, 0.8697], ["O", 0.1978, 0.1856, 0.8578], ["O", 0.7017, 0.7892, 0.6808], ["Ti", 0.936, 0.2295, 0.7912], ["O", 0.4284, 0.0656, 0.9157], ["Nb", 0.3295, 0.3288, 0.9408], ["O", 0.1143, 0.3182, 0.8089], ["O", 0.6785, 0.3852, 0.9668], ["Nb", 0.9189, 0.1941, 0.7163], ["O", 0.5191, 0.8611, 0.8214], ["O", 0.9422, 0.2448, 0.7537], ["O", 0.8695, 0.0489, 0.6327], ["O", 0.8329, 0.3255, 0.6339], ["O", 0.1839, 0.6845, 0.9241], ["O", 0.4353, 0.4854, 0.8327], ["O", 0.507, 0.3618, 0.9227], ["Nb", 0.6305, 0.9004, 0.6813], ["O", 0.1729, 0.5698, 0.6307], ["Nb", 0.4908, 0.3268, 0.6171], ["O", 0.1585, 0.9267, 0.9201], ["O", 0.3547, 0.3633, 0.6338], ["O", 0.8336, 0.0489, 0.8038], ["O", 0.7256, 0.0415, 0.709], ["Nb", 0.0539, 0.145, 0.6193], ["O", 0.6042, 0.9681, 0.6457], ["O", 0.7161, 0.1505, 0.9133], ["O", 0.43, 0.799, 0.6895], ["Nb", 0.6034, 0.2412, 0.9052], ["O", 0.0133, 0.9941, 0.9691], ["O", 0.3413, 0.641, 0.5892], ["O", 0.0106, 0.3462, 0.9239], ["O", 0.5082, 0.5109, 0.9663], ["O", 0.6317, 0.6677, 0.9224], ["O", 0.7223, 0.7603, 0.8227], ["O", 0.9701, 0.4918, 0.5893], ["Nb", 0.6389, 0.579, 0.8366], ["Nb", 0.1522, 0.516, 0.94], ["O", 0.5293, 0.0072, 0.5905], ["Nb", 0.9954, 0.8606, 0.9408], ["O", 0.1859, 0.3489, 0.9671], ["Nb", 0.2933, 0.7183, 0.66], ["Ti", 0.7719, 0.7863, 0.891], ["O", 0.8464, 0.3191, 0.8042], ["O", 0.461, 0.8271, 0.9248], ["O", 0.3302, 0.5092, 0.9277], ["O", 0.6382, 0.8194, 0.9674], ["O", 0.9508, 0.1526, 0.8873], ["Nb", 0.9993, 0.4252, 0.6544], ["Nb", 0.0692, 0.0805, 0.8863], ["O", 0.1868, 0.8643, 0.5913], ["Ti", 0.2707, 0.9964, 0.6202], ["O", 0.3293, 0.6613, 0.9676], ["Nb", 0.6924, 0.9408, 0.833], ["Nb", 0.7619, 0.319, 0.8391], ["Nb", 0.8371, 0.5065, 0.6152], ["O", 0.7616, 0.4273, 0.917], ["Nb", 0.6874, 0.0088, 0.611], ["O", 0.0232, 0.5083, 0.968], ["O", 0.3334, 0.1975, 0.9674], ["O", 0.163, 0.3238, 0.5905], ["O", 0.8314, 0.165, 0.589], ["O", 0.8462, 0.1543, 0.9636], ["O", 0.6703, 0.8525, 0.5907], ["O", 0.6948, 0.6089, 0.8728], ["O", 0.1914, 0.4553, 0.8634], ["O", 0.9024, 0.9595, 0.9217], ["Ti", 0.8747, 0.1541, 0.9256], ["O", 0.4431, 0.1521, 0.6339], ["O", 0.1459, 0.0526, 0.6346], ["O", 0.9032, 0.4291, 0.8595], ["O", 0.1604, 0.8401, 0.9666], ["O", 0.9383, 0.3295, 0.6884], ["O", 0.456, 0.9819, 0.9667], ["O", 0.8361, 0.6513, 0.5908], ["O", 0.6559, 0.3425, 0.5894], ["O", 0.69, 0.8642, 0.8722], ["O", 0.4209, 0.6457, 0.6439], ["O", 0.6918, 0.4502, 0.8235], ["O", 0.0049, 0.0237, 0.5881], ["O", 0.6593, 0.4607, 0.6345], ["O", 0.9554, 0.5876, 0.6443], ["O", 0.4734, 0.4797, 0.5905], ["O", 0.7208, 0.1231, 0.8463], ["O", 0.8723, 0.6951, 0.9195], ["Nb", 0.3295, 0.8937, 0.9359], ["O", 0.3386, 0.1648, 0.5896], ["O", 0.9583, 0.8917, 0.8739], ["O", 0.1993, 0.1992, 0.917], ["Ti", 0.5028, 0.7023, 0.9417], ["O", 0.142, 0.5961, 0.6807], ["O", 0.1024, 0.3243, 0.6404], ["O", 0.8411, 0.6827, 0.9677], ["Nb", 0.3057, 0.5037, 0.6184], ["Nb", 0.2327, 0.3642, 0.8399], ["O", 0.2747, 0.8694, 0.6451], ["O", 0.0352, 0.1336, 0.7087]]}, "structure_after_r2scan": {"lattice_angstrom": [[9.228, 5.328, 0.0], [-9.228, 5.328, 0.0], [0.0, 0.0, 49.242]], "sites_fractional": [["Si", 0.9955, 0.4984, 0.5568], ["Si", 0.1704, 0.8374, 0.5582], ["Si", 0.0003, 0.0017, 0.5553], ["Si", 0.1651, 0.3295, 0.5564], ["Si", 0.3325, 0.6607, 0.5566], ["Si", 0.3339, 0.1652, 0.5561], ["Si", 0.4948, 0.4957, 0.5571], ["Si", 0.667, 0.8331, 0.556], ["Si", 0.5029, 1.0, 0.5564], ["Si", 0.6647, 0.3344, 0.556], ["Si", 0.8341, 0.6644, 0.5575], ["Si", 0.8336, 0.1679, 0.5552], ["C", 0.1664, 0.6669, 0.5454], ["C", 0.3361, 0.9997, 0.544], ["C", 0.1678, 0.1659, 0.5432], ["C", 0.3308, 0.4958, 0.5432], ["C", 0.4989, 0.8309, 0.5441], ["C", 0.4985, 0.3327, 0.5434], ["C", 0.6657, 0.6649, 0.5453], ["C", 0.8323, 0.9995, 0.5431], ["C", 0.6666, 0.1678, 0.5436], ["C", 0.8316, 0.4994, 0.5431], ["C", 0.0005, 0.833, 0.5449], ["C", 0.0006, 0.3338, 0.544], ["Si", 0.1665, 0.6669, 0.5062], ["Si", 0.3339, 0.9998, 0.5056], ["Si", 0.1673, 0.1669, 0.5052], ["Si", 0.3326, 0.4987, 0.5053], ["Si", 0.4996, 0.8328, 0.5056], ["Si", 0.4996, 0.3333, 0.5054], ["Si", 0.6664, 0.6661, 0.506], ["Si", 0.833, 0.9997, 0.5051], ["Si", 0.6664, 0.167, 0.5053], ["Si", 0.8329, 0.4999, 0.5053], ["Si", 0.0002, 0.8329, 0.5059], ["Si", 0.0003, 0.3336, 0.5055], ["C", 0.1667, 0.5, 0.4927], ["C", 0.3333, 0.8333, 0.4927], ["C", 0.1667, 1.0, 0.4927], ["C", 0.3333, 0.3333, 0.4927], ["C", 0.5, 0.6667, 0.4927], ["C", 0.5, 0.1667, 0.4927], ["C", 0.6667, 0.5, 0.4927], ["C", 0.8333, 0.8333, 0.4927], ["C", 0.6667, 1.0, 0.4927], ["C", 0.8333, 0.3333, 0.4927], ["C", 0.0, 0.6667, 0.4927], ["C", 0.0, 0.1667, 0.4927], ["Si", 0.1667, 0.5, 0.4543], ["Si", 0.3333, 0.8333, 0.4543], ["Si", 0.1667, 1.0, 0.4543], ["Si", 0.3333, 0.3333, 0.4543], ["Si", 0.5, 0.6667, 0.4543], ["Si", 0.5, 0.1667, 0.4543], ["Si", 0.6667, 0.5, 0.4543], ["Si", 0.8333, 0.8333, 0.4543], ["Si", 0.6667, 1.0, 0.4543], ["Si", 0.8333, 0.3333, 0.4543], ["Si", 0.0, 0.6667, 0.4543], ["Si", 0.0, 0.1667, 0.4543], ["C", 0.1667, 0.6667, 0.4414], ["C", 0.3333, 0.0, 0.4414], ["C", 0.1667, 0.1667, 0.4414], ["C", 0.3333, 0.5, 0.4414], ["C", 0.5, 0.8333, 0.4414], ["C", 0.5, 0.3333, 0.4414], ["C", 0.6667, 0.6667, 0.4414], ["C", 0.8333, 0.0, 0.4414], ["C", 0.6667, 0.1667, 0.4414], ["C", 0.8333, 0.5, 0.4414], ["C", 0.0, 0.8333, 0.4414], ["C", 0.0, 0.3333, 0.4414], ["Si", 0.1667, 0.6667, 0.4031], ["Si", 0.3333, 0.0, 0.4031], ["Si", 0.1667, 0.1667, 0.4031], ["Si", 0.3333, 0.5, 0.4031], ["Si", 0.5, 0.8333, 0.4031], ["Si", 0.5, 0.3333, 0.4031], ["Si", 0.6667, 0.6667, 0.4031], ["Si", 0.8333, 0.0, 0.4031], ["Si", 0.6667, 0.1667, 0.4031], ["Si", 0.8333, 0.5, 0.4031], ["Si", 0.0, 0.8333, 0.4031], ["Si", 0.0, 0.3333, 0.4031], ["C", 1.0, 0.5, 0.3904], ["C", 0.1667, 0.8333, 0.3904], ["C", 0.0, 0.0, 0.3904], ["C", 0.1667, 0.3333, 0.3904], ["C", 0.3333, 0.6667, 0.3904], ["C", 0.3333, 0.1667, 0.3904], ["C", 0.5, 0.5, 0.3904], ["C", 0.6667, 0.8333, 0.3904], ["C", 0.5, 1.0, 0.3904], ["C", 0.6667, 0.3333, 0.3904], ["C", 0.8333, 0.6667, 0.3904], ["C", 0.8333, 0.1667, 0.3904], ["Si", 1.0, 0.5, 0.352], ["Si", 0.1667, 0.8333, 0.352], ["Si", 0.0, 0.0, 0.352], ["Si", 0.1667, 0.3333, 0.352], ["Si", 0.3333, 0.6667, 0.352], ["Si", 0.3333, 0.1667, 0.352], ["Si", 0.5, 0.5, 0.352], ["Si", 0.6667, 0.8333, 0.352], ["Si", 0.5, 1.0, 0.352], ["Si", 0.6667, 0.3333, 0.352], ["Si", 0.8333, 0.6667, 0.352], ["Si", 0.8333, 0.1667, 0.352], ["C", 0.1667, 0.6667, 0.3392], ["C", 0.3333, 0.0, 0.3392], ["C", 0.1667, 0.1667, 0.3392], ["C", 0.3333, 0.5, 0.3392], ["C", 0.5, 0.8333, 0.3392], ["C", 0.5, 0.3333, 0.3392], ["C", 0.6667, 0.6667, 0.3392], ["C", 0.8333, 0.0, 0.3392], ["C", 0.6667, 0.1667, 0.3392], ["C", 0.8333, 0.5, 0.3392], ["C", 0.0, 0.8333, 0.3392], ["C", 0.0, 0.3333, 0.3392], ["H", 0.1667, 0.6667, 0.3175], ["H", 0.3333, 0.0, 0.3175], ["H", 0.1667, 0.1667, 0.3175], ["H", 0.3333, 0.5, 0.3175], ["H", 0.5, 0.8333, 0.3175], ["H", 0.5, 0.3333, 0.3175], ["H", 0.6667, 0.6667, 0.3175], ["H", 0.8333, 0.0, 0.3175], ["H", 0.6667, 0.1667, 0.3175], ["H", 0.8333, 0.5, 0.3175], ["H", 0.0, 0.8333, 0.3175], ["H", 0.0, 0.3333, 0.3175], ["Si", 0.0028, 0.5012, 0.0009], ["Si", 0.1673, 0.8351, 0.9992], ["Si", 0.9992, 0.9972, 0.0004], ["Si", 0.1668, 0.3347, 0.0003], ["Si", 0.3333, 0.6677, 0.001], ["Si", 0.3324, 0.1704, 0.0005], ["Si", 0.5012, 0.501, 0.0004], ["Si", 0.6634, 0.8308, 0.0004], ["Si", 0.4968, 0.999, 0.0001], ["Si", 0.6681, 0.3389, 0.9995], ["Si", 0.8333, 0.6666, 0.0014], ["Si", 0.8353, 0.1646, 0.997], ["C", 0.168, 0.6695, 0.0129], ["C", 0.3322, 0.0024, 0.0124], ["C", 0.1644, 0.1669, 0.0128], ["C", 0.3343, 0.5009, 0.0129], ["C", 0.4994, 0.8345, 0.0132], ["C", 0.5006, 0.3346, 0.013], ["C", 0.6666, 0.6663, 0.0133], ["C", 0.832, 0.9988, 0.0118], ["C", 0.6679, 0.168, 0.0102], ["C", 0.8356, 0.5009, 0.013], ["C", 0.0009, 0.8323, 0.013], ["C", 0.9987, 0.3316, 0.0122], ["Si", 0.1669, 0.6676, 0.0512], ["Si", 0.3327, 0.0002, 0.0509], ["Si", 0.166, 0.1667, 0.0511], ["Si", 0.3336, 0.5001, 0.0512], ["Si", 0.4998, 0.8335, 0.0513], ["Si", 0.5001, 0.3335, 0.0512], ["Si", 0.6664, 0.6664, 0.0514], ["Si", 0.8329, 1.0, 0.0506], ["Si", 0.6673, 0.167, 0.0501], ["Si", 0.8338, 0.5, 0.0512], ["Si", 0.0004, 0.8329, 0.0512], ["Si", 0.9993, 0.3322, 0.0508], ["C", 0.1667, 0.5, 0.0638], ["C", 0.3333, 0.8333, 0.0638], ["C", 0.1667, 1.0, 0.0638], ["C", 0.3333, 0.3333, 0.0638], ["C", 0.5, 0.6667, 0.0638], ["C", 0.5, 0.1667, 0.0638], ["C", 0.6667, 0.5, 0.0638], ["C", 0.8333, 0.8333, 0.0638], ["C", 0.6667, 1.0, 0.0638], ["C", 0.8333, 0.3333, 0.0638], ["C", 0.0, 0.6667, 0.0638], ["C", 0.0, 0.1667, 0.0638], ["Si", 0.1667, 0.5, 0.1023], ["Si", 0.3333, 0.8333, 0.1023], ["Si", 0.1667, 1.0, 0.1023], ["Si", 0.3333, 0.3333, 0.1023], ["Si", 0.5, 0.6667, 0.1023], ["Si", 0.5, 0.1667, 0.1023], ["Si", 0.6667, 0.5, 0.1023], ["Si", 0.8333, 0.8333, 0.1023], ["Si", 0.6667, 1.0, 0.1023], ["Si", 0.8333, 0.3333, 0.1023], ["Si", 0.0, 0.6667, 0.1023], ["Si", 0.0, 0.1667, 0.1023], ["C", 0.1667, 0.6667, 0.1151], ["C", 0.3333, 0.0, 0.1151], ["C", 0.1667, 0.1667, 0.1151], ["C", 0.3333, 0.5, 0.1151], ["C", 0.5, 0.8333, 0.1151], ["C", 0.5, 0.3333, 0.1151], ["C", 0.6667, 0.6667, 0.1151], ["C", 0.8333, 0.0, 0.1151], ["C", 0.6667, 0.1667, 0.1151], ["C", 0.8333, 0.5, 0.1151], ["C", 0.0, 0.8333, 0.1151], ["C", 0.0, 0.3333, 0.1151], ["Si", 0.1667, 0.6667, 0.1534], ["Si", 0.3333, 0.0, 0.1534], ["Si", 0.1667, 0.1667, 0.1534], ["Si", 0.3333, 0.5, 0.1534], ["Si", 0.5, 0.8333, 0.1534], ["Si", 0.5, 0.3333, 0.1534], ["Si", 0.6667, 0.6667, 0.1534], ["Si", 0.8333, 0.0, 0.1534], ["Si", 0.6667, 0.1667, 0.1534], ["Si", 0.8333, 0.5, 0.1534], ["Si", 0.0, 0.8333, 0.1534], ["Si", 0.0, 0.3333, 0.1534], ["C", 1.0, 0.5, 0.1661], ["C", 0.1667, 0.8333, 0.1661], ["C", 0.0, 0.0, 0.1661], ["C", 0.1667, 0.3333, 0.1661], ["C", 0.3333, 0.6667, 0.1661], ["C", 0.3333, 0.1667, 0.1661], ["C", 0.5, 0.5, 0.1661], ["C", 0.6667, 0.8333, 0.1661], ["C", 0.5, 1.0, 0.1661], ["C", 0.6667, 0.3333, 0.1661], ["C", 0.8333, 0.6667, 0.1661], ["C", 0.8333, 0.1667, 0.1661], ["Si", 1.0, 0.5, 0.2045], ["Si", 0.1667, 0.8333, 0.2045], ["Si", 0.0, 0.0, 0.2045], ["Si", 0.1667, 0.3333, 0.2045], ["Si", 0.3333, 0.6667, 0.2045], ["Si", 0.3333, 0.1667, 0.2045], ["Si", 0.5, 0.5, 0.2045], ["Si", 0.6667, 0.8333, 0.2045], ["Si", 0.5, 1.0, 0.2045], ["Si", 0.6667, 0.3333, 0.2045], ["Si", 0.8333, 0.6667, 0.2045], ["Si", 0.8333, 0.1667, 0.2045], ["C", 0.1667, 0.6667, 0.2173], ["C", 0.3333, 0.0, 0.2173], ["C", 0.1667, 0.1667, 0.2173], ["C", 0.3333, 0.5, 0.2173], ["C", 0.5, 0.8333, 0.2173], ["C", 0.5, 0.3333, 0.2173], ["C", 0.6667, 0.6667, 0.2173], ["C", 0.8333, 0.0, 0.2173], ["C", 0.6667, 0.1667, 0.2173], ["C", 0.8333, 0.5, 0.2173], ["C", 0.0, 0.8333, 0.2173], ["C", 0.0, 0.3333, 0.2173], ["H", 0.1667, 0.6667, 0.2391], ["H", 0.3333, 0.0, 0.2391], ["H", 0.1667, 0.1667, 0.2391], ["H", 0.3333, 0.5, 0.2391], ["H", 0.5, 0.8333, 0.2391], ["H", 0.5, 0.3333, 0.2391], ["H", 0.6667, 0.6667, 0.2391], ["H", 0.8333, 0.0, 0.2391], ["H", 0.6667, 0.1667, 0.2391], ["H", 0.8333, 0.5, 0.2391], ["H", 0.0, 0.8333, 0.2391], ["H", 0.0, 0.3333, 0.2391], ["Nb", 0.698, 0.5074, 0.9382], ["O", 0.5753, 0.2293, 0.8684], ["O", 0.1786, 0.1401, 0.8616], ["O", 0.7028, 0.7656, 0.673], ["Ti", 0.9284, 0.1759, 0.7905], ["O", 0.4053, 0.0352, 0.9159], ["Nb", 0.3216, 0.3195, 0.9409], ["O", 0.1083, 0.2407, 0.8067], ["O", 0.6747, 0.3704, 0.9669], ["Nb", 0.9348, 0.1848, 0.7148], ["O", 0.4966, 0.8048, 0.8174], ["O", 0.9387, 0.2062, 0.7534], ["O", 0.8709, 0.0474, 0.6323], ["O", 0.8361, 0.3277, 0.634], ["O", 0.1895, 0.6837, 0.9239], ["O", 0.4289, 0.4143, 0.8318], ["O", 0.4955, 0.3421, 0.9222], ["Nb", 0.6411, 0.8831, 0.6782], ["O", 0.1741, 0.568, 0.6309], ["Nb", 0.4926, 0.3257, 0.6168], ["O", 0.1224, 0.93, 0.9141], ["O", 0.3484, 0.3542, 0.6328], ["O", 0.8092, 0.9946, 0.802], ["O", 0.7566, 0.0171, 0.7055], ["Nb", 0.0565, 0.1421, 0.6195], ["O", 0.6043, 0.9608, 0.6448], ["O", 0.6952, 0.1329, 0.9129], ["O", 0.4429, 0.7878, 0.6885], ["Nb", 0.579, 0.218, 0.9042], ["O", 0.0028, 0.98, 0.9676], ["O", 0.3392, 0.6383, 0.5891], ["O", 0.0014, 0.3584, 0.9217], ["O", 0.5029, 0.5043, 0.9664], ["O", 0.6239, 0.639, 0.9223], ["O", 0.6995, 0.7055, 0.8218], ["O", 0.9714, 0.4911, 0.5894], ["Nb", 0.6315, 0.5282, 0.8367], ["Nb", 0.1492, 0.5107, 0.9401], ["O", 0.5272, 0.0028, 0.5901], ["Nb", 0.9783, 0.838, 0.9404], ["O", 0.1782, 0.3474, 0.9667], ["Nb", 0.2985, 0.7146, 0.6601], ["Ti", 0.7482, 0.7491, 0.8894], ["O", 0.8563, 0.2762, 0.8064], ["O", 0.4766, 0.8162, 0.9247], ["O", 0.3265, 0.5041, 0.9279], ["O", 0.6399, 0.8094, 0.9676], ["O", 0.9381, 0.1202, 0.8948], ["Nb", 0.0006, 0.4234, 0.6549], ["Nb", 0.0517, 0.0331, 0.8897], ["O", 0.1879, 0.8632, 0.5911], ["Ti", 0.2738, 0.9927, 0.6201], ["O", 0.3315, 0.6664, 0.9673], ["Nb", 0.6661, 0.8846, 0.8307], ["Nb", 0.7546, 0.2688, 0.8396], ["Nb", 0.8401, 0.5093, 0.6152], ["O", 0.7453, 0.3969, 0.9156], ["Nb", 0.6857, 0.0049, 0.6101], ["O", 0.0216, 0.5068, 0.9678], ["O", 0.3279, 0.1907, 0.9675], ["O", 0.1616, 0.3212, 0.5903], ["O", 0.8284, 0.1624, 0.5887], ["O", 0.8459, 0.1571, 0.9637], ["O", 0.6721, 0.8503, 0.5901], ["O", 0.6811, 0.5669, 0.8732], ["O", 0.1821, 0.4142, 0.8564], ["O", 0.8643, 0.8971, 0.9212], ["Ti", 0.8655, 0.1653, 0.9252], ["O", 0.4483, 0.1503, 0.6329], ["O", 0.1473, 0.0471, 0.6344], ["O", 0.884, 0.3558, 0.8636], ["O", 0.1699, 0.8398, 0.9651], ["O", 0.9396, 0.3227, 0.6886], ["O", 0.4728, 0.9814, 0.9671], ["O", 0.8375, 0.6515, 0.5907], ["O", 0.657, 0.3428, 0.5893], ["O", 0.6537, 0.8115, 0.8704], ["O", 0.4233, 0.64, 0.6431], ["O", 0.7084, 0.4182, 0.8242], ["O", 0.005, 0.0227, 0.5881], ["O", 0.6603, 0.4616, 0.6342], ["O", 0.9591, 0.589, 0.6443], ["O", 0.4742, 0.4771, 0.5903], ["O", 0.687, 0.0654, 0.8442], ["O", 0.8704, 0.6596, 0.92], ["Nb", 0.3478, 0.8748, 0.9379], ["O", 0.3399, 0.164, 0.5894], ["O", 0.9274, 0.8647, 0.8713], ["O", 0.1883, 0.1979, 0.9182], ["Ti", 0.507, 0.6839, 0.9431], ["O", 0.1467, 0.5937, 0.6809], ["O", 0.1008, 0.3216, 0.6404], ["O", 0.8319, 0.6673, 0.9677], ["Nb", 0.3044, 0.4999, 0.618], ["Nb", 0.224, 0.3052, 0.8381], ["O", 0.2803, 0.8658, 0.6449], ["O", 0.0709, 0.1534, 0.7058]]}, "definitions": "The barrier for holes is the channel's valence edge less the insulator's, and that for electrons is the insulator's conduction edge less the channel's. By our own rule, the glass's valence edge passes over one filled level for every 20 anions, which in oxides usually puts it 0.2 to 0.7 eV under the highest, and with nitrogen can put it further. Its conduction edge passes over up to as many empty levels that are spread over fewer than ten atoms.", "run_times": ["r²SCAN and HSE06 on the channel's crystal (8 atoms): 8 s on 16 vCPUs (Intel Xeon).", "melt, quench and vibrations of the glass with PET-MAD, 6 runs (102 atoms): 1,759 to 2,333 s each on 4 vCPUs (AMD EPYC).", "r²SCAN relaxation of the glass in the DFT code, 6 runs (102 atoms): 398 to 823 s each on 16 vCPUs (AMD EPYC).", "levels of the glass in the DFT code, once with HSE06 and twice with dielectric-dependent PBE0, 6 runs (102 atoms): 441 to 710 s each on 16 vCPUs (AMD EPYC).", "melt and quench of the insulator on the channel with PET-MAD, 10 runs (265 atoms): 672 to 1,537 s each on 16 vCPUs (AMD EPYC, Intel Xeon).", "r²SCAN relaxation of the stack in the DFT code, 10 runs (361 atoms): 306 to 765 s each on 16 vCPUs (Intel Xeon)."]}